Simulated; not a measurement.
{"step": "SiF3CH3* → CH3* + SiF3*", "face": "HfSi(210)", "about": "Part of a network of reactions for the thermal atomic layer deposition of HfSi on itself. The slab was cut from the crystal at rev-vdW-DF2's lattice (a = 6.878, b = 3.778, c = 5.234 Å), and is 6.0 Å thick, with its lowest 42% of atoms held and Si outermost. In rev-vdW-DF2 it had the lowest surface energy of 39 endings of 9 low-index faces that aren't polar, each in its smallest cell, at chemical potentials midway between those of the film's equilibria with its two neighbouring solids. In rev-vdW-DF2's tests of this slab with Cl, CO and an adatom, a finer k-mesh than the energies' moved an energy of adsorption by up to 0.004 eV (0.2%), a wider cell (where the site was the same) by 0.009 eV (0.5%), and more held layers by 0.07 eV (4.1%), where the percentages are of those energies' mean size.", "method": "Plane-wave PAW DFT in our DFT code. rev-vdW-DF2 made the structures and vibrations, from starts that learned potentials proposed, and r²SCAN+rVV10, optB88-vdW and RPBE are single points on those structures. optB88-vdW is close kin to rev-vdW-DF2, so their agreement shows little, and RPBE has no dispersion, so it binds large fragments too weakly. A star marks what is adsorbed. Each fragment is alone in its cell on a clean face, where a film that grows is crowded and rough. Energies are electronic, with no zero-point energy unless they say so. The slab is Hf24Si24, with its lowest 20 atoms held, in a cell of 1.07 nm² by 22.5 Å, with a dipole correction. Its k-mesh is 2×2 shifted for structures and 3×3 for energies, which are extrapolated from a Gaussian smearing of 0.2 eV. Each energy had a search for lower electronic states. rev-vdW-DF2's also tested for a magnet, and the other methods have spin only where it found one. Wavenumbers are with the slab held still, so by the reduced mass the stretch of a bond to one of its atoms is too low, by up to about half where that atom is much the lighter. Reactants and products are each at their lowest found, and apart, from runs that aren't among those timed here. For a metal complex that any cycle doses, a whole silane, H2, O2, O3 and N2O, that is only among the forms in which it lands from the gas. Free molecules and solids were relaxed in rev-vdW-DF2 too, in cells and meshes of their own, and each method has one cutoff for them and the slab. Atoms count as bonded within 1.22 times the sum of their covalent radii plus 0.1 Å, and hollows of different stacking aren't told apart.", "search": "The learned potential PET-MAD began 36 scans and 80 guesses with the bonds half made, and refined the lowest, which it also tried at 24 other places. Another learned potential climbed from 32 copies of the lowest tops. DFT tried 4 of the lowest paths, and a lower one may exist. Moves between sites and conformers are taken to be faster than the step. One calculator jumped between all these structures, which is the likely cause of any warning on its trajectory's energy.", "known_errors": ["Against 15 barriers of small molecules on Ru, Rh, Ir and NiAl, derived from measurements (three are those of functionals that match molecular beams, one of them RPBE), the mean absolute error was 0.41 eV (46% of the mean size) in rev-vdW-DF2, 0.50 (55%) in r²SCAN+rVV10, 0.35 (39%) in optB88-vdW and 0.16 (18%) in RPBE. On average rev-vdW-DF2 put the 7 from the gas 0.56 eV (77%) too low, the 5 splittings on the surface 0.29 eV (31%) too low and the 3 recombinations 0.28 eV (22%) too high. In rev-vdW-DF2, 29 differences between them of over 0.2 eV (0.87 on average) were 58% off, and 86% had the right sign. So rev-vdW-DF2 missed our pass mark (0.2 eV and 25%, with differences under 50% off and 85% right in sign). RPBE met it. Trends between faces are barely tested. No measured case had a halogen, a precursor or a large ligand, or was on Mo or a silicide.", "A random 162 steps were searched again on PET-MAD alone, about three times as hard and from another seed. In rev-vdW-DF2 its top was over 0.1 eV lower (about 14% of a typical barrier) in 24, and that much higher in 11. Only 10 of the lower ones were converged saddles that lead to the products, and those were at most 0.5 eV lower.", "As a test of the program alone, VASP made r²SCAN+rVV10 single points on the same structures for 1099 steps of smaller fragments without spin. Its barriers differed from our DFT code's by a mean 0.004 eV (0.6% of their mean size), and by at most 0.03."], "outcome": "The top is a saddle that was converged on DFT's forces, with a negative curvature along its mode. DFT relaxations from its two sides gave the structures before and after it. Those could stop at 0.05 eV/Å, so either may be a shelf and no true minimum.", "top_above_the_reactants_eV": {"rev-vdW-DF2": 0.94, "r²SCAN+rVV10": 1.03, "optB88-vdW": 1.03, "RPBE": 1.44, "range": "0.50 eV, 45% of their mean size (0.09 eV without RPBE)"}, "top_above_the_free_molecule_eV": {"rev-vdW-DF2": 0.38, "r²SCAN+rVV10": 0.35, "optB88-vdW": 0.38, "RPBE": 1.44, "range": "1.09 eV, 171% of their mean size (0.03 eV without RPBE)", "signs": "agree"}, "reaction_energy_eV": {"rev-vdW-DF2": 0.15, "r²SCAN+rVV10": 0.28, "optB88-vdW": 0.25, "RPBE": 0.69, "range": "0.54 eV, 158% of their mean size (0.13 eV without RPBE)", "signs": "agree"}, "rates": {"about": "By transition-state theory, at kT/h over the highest in free energy of the top and the two sides, with no tunnelling, diffusion or count of equivalent paths. Where two fragments meet, a constant is per site, and is to be multiplied by both coverages. The adsorbate's atoms vibrate harmonically on a rigid slab, with imaginary modes and those under 50 cm⁻¹ raised to that, which understates the entropy of what is loosely bound.", "°C": [200, 300, 400], "forward": {"rev-vdW-DF2_zero_point_change_to_the_top_eV": -0.07, "rev-vdW-DF2_prefactor_over_the_top_at_300_°C_per_s": "1.8e+11", "log10_rate_constant_per_s": {"rev-vdW-DF2": [2.0, 3.6, 4.8], "r²SCAN+rVV10": [1.0, 2.8, 4.1], "optB88-vdW": [1.0, 2.8, 4.1], "RPBE": [-3.3, -0.7, 1.1], "range": [5.3, 4.3, 3.7], "range_without_RPBE": [1.0, 0.8, 0.7]}}, "backward": {"rev-vdW-DF2_zero_point_change_to_the_top_eV": 0.01, "rev-vdW-DF2_prefactor_over_the_top_at_300_°C_per_s": "4.2e+12", "log10_rate_constant_per_s": {"rev-vdW-DF2": [4.1, 5.6, 6.7], "r²SCAN+rVV10": [4.5, 5.9, 6.9], "optB88-vdW": [4.2, 5.7, 6.8], "RPBE": [4.6, 6.0, 7.0], "range": [0.5, 0.4, 0.3], "range_without_RPBE": [0.4, 0.3, 0.2]}}, "from_the_gas": {"about": "Of an ideal gas that is trapped at every collision, and then either leaves or takes this step, on 15 sites a nm².", "collisions_per_site_and_s_at_10_Pa": [8100.0, 7300.0, 6800.0], "log10_chance_per_collision": {"rev-vdW-DF2": [-8.6, -7.8, -7.2], "r²SCAN+rVV10": [-8.3, -7.6, -7.0], "optB88-vdW": [-8.6, -7.8, -7.2], "RPBE": [-19.9, -17.2, -15.2], "range": [11.6, 9.6, 8.2], "range_without_RPBE": [0.3, 0.2, 0.2]}}}, "in_rev-vdW-DF2": {"apart": {"SiF3CH3*": "F to 1 Hf", "CH3*": "C to 2 Hf and 1 Si; H to 1 Hf (×2)", "SiF3*": "F to 1 Hf (×2); Si to 2 Hf"}, "along_the_path": {"before": {"eV_against_the_top_on_the_structures_mesh": -0.94, "parting_C1–Si5_Å": 1.82, "bonded": "F to 1 Hf"}, "top": {"eV_against_the_top_on_the_structures_mesh": 0.0, "parting_C1–Si5_Å": 2.23, "bonded": "C to 1 Hf; H to 1 Hf; Si to 2 Hf; F to 1 Hf"}, "after": {"eV_against_the_top_on_the_structures_mesh": -0.35, "parting_C1–Si5_Å": 2.92, "bonded": "C to 2 Hf; H to 1 Hf; Si to 2 Hf; F to 1 Hf"}}, "at_the_top": {"bonds_to_the_slab_Å": {"C1–Hf(s)": [2.69], "H3–Hf(s)": [2.29], "Si5–Hf(s)": [2.71, 2.98], "F7–Hf(s)": [2.12]}, "own_bonds_Å": {"C1–H2": 1.1, "C1–H3": 1.12, "C1–H4": 1.1, "C1–Si5": 2.23, "Si5–F6": 1.62, "Si5–F7": 1.83, "Si5–F8": 1.62}, "bader_charge_e": -0.99, "bader_charges_e": {"C1": -0.47, "H2": 0.06, "H3": -0.11, "H4": 0.03, "Si5": 2.04, "F6": -0.86, "F7": -0.83, "F8": -0.85}, "work_function_eV": {"clean": 4.4, "with_it": 4.96}, "d_band_centre_of_the_bonded_atoms_when_clean_eV": 1.4, "largest_move_of_a_slab_atom_Å": 0.17, "wavenumbers_cm-1": "146i 66 95 127 143 165 198 240 270 301 317 350 401 485 623 674 780 837 1212 1334 1381 2739 2944 3029", "structure_Å": "C1 0.00 0.00 1.75; H2 0.18 0.52 2.70; H3 -1.00 0.43 1.48; H4 -0.20 -1.06 1.97; Si5 2.21 0.30 1.74; F6 2.11 1.70 2.56; F7 4.03 0.40 1.78; F8 2.23 -0.85 2.88; Hf(s) 1.10 0.03 -0.71; Hf(s) -1.86 1.39 -0.41; Hf(s) 4.38 0.27 -0.30"}}, "notes": ["SiF3CH3* is taken as it lands from the gas, with no full bond from its Si to the slab. A form with one may be much lower, and may be the one in which it lands on another face."], "run_times": ["a search for a fragment's poses with the learned potential PET-MAD (56 atoms): 308 s on 16 vCPUs (AMD EPYC).", "a search for a step's saddles with the learned potential PET-MAD (56 atoms): 3,412 s on 16 vCPUs (Intel Xeon).", "rev-vdW-DF2 search for a saddle and its ends in our DFT code, with the learned potential PET-MAD choosing the steps, 2 runs (56 atoms): 324 to 3,567 s each on 16 vCPUs (AMD EPYC).", "rev-vdW-DF2 relaxation of a slab in our DFT code (48 atoms): 69 s on 16 vCPUs (Intel Xeon).", "rev-vdW-DF2 single point on a slab in our DFT code, with a search for lower electronic states, 3 runs (48 to 56 atoms): 25 to 248 s each on 16 vCPUs (AMD EPYC, Intel Xeon).", "r²SCAN+rVV10 single point on a slab in our DFT code, with a search for lower electronic states, 2 runs (48 to 56 atoms): 90 to 114 s each on 16 vCPUs (AMD EPYC).", "optB88-vdW single point on a slab in our DFT code, with a search for lower electronic states, 2 runs (48 to 56 atoms): 33 to 50 s each on 16 vCPUs (AMD EPYC).", "RPBE single point on a slab in our DFT code, with a search for lower electronic states, 2 runs (48 to 56 atoms): 24 to 34 s each on 16 vCPUs (AMD EPYC).", "searches for saddles and their ends with a learned potential, and not DFT (56 atoms): 20 s on one shared H100.", "rev-vdW-DF2 force constants of an adsorbate by finite differences in our DFT code, 2 runs (56 atoms): 362 to 608 s each on 16 vCPUs (AMD EPYC, Intel Xeon)."]}